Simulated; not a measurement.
{"formula": "Bi3RuO7", "space_group": "C222_1", "property": "vacancy", "of": {"defect": "Ru vacancy", "charge": 0}, "method": {"name": "r²SCAN supercell, relaxed in a fixed cell", "program": "dft", "known_error": "In 25 pure metals the vacancy's energy was 0.3 eV from the measured one on average and up to 1.1 eV off, and five vacancies other than O's in compounds with a gap were 0.2 to 1.1 eV too low; no alloy or metallic compound was checked, and of magnetic compounds only two oxides, whose O vacancies were 0.3 and 0.9 eV too high."}, "notes": ["Only the neutral defect was calculated, though in a crystal with a gap a charged one may cost less.", "The values leave out spin–orbit coupling.", "The remaining notes are on the crystal's structure and ground state.", "The magnetic orders were compared without spin–orbit coupling, which is strong on Ru, and can change which is lowest.", "r²SCAN can choose the wrong magnetic order, or give one to a crystal that really has none."], "caution": "Some of these results are doubtful; see the notes after them.", "values": {"formation_energy_with_its_atom_put_in_its_element_eV": null, "element_as": null, "change_of_net_moment_muB": null}, "structure": {"cell": {"a": 7.784, "b": 10.733, "c": 7.5}, "sites": [["Bi", "4a", 0.0438, 0, 0], ["Bi", "8c", 0.2354, 0.2629, 0.7585], ["Ru", "4a", 0.5012, 0, 0], ["O", "4b", 0, 0.1358, 0.25], ["O", "4b", 0, 0.5527, 0.25], ["O", "4b", 0, 0.862, 0.25], ["O", "8c", 0.1684, 0.3715, 0.0389], ["O", "8c", 0.1983, 0.3816, 0.4671]], "relaxed_in": "r²SCAN", "starting_structure": "a calculated one from the Alexandria database"}, "ground_state": {"method": "r²SCAN", "program": "dft", "energy_above_hull_meV_per_atom": 14, "magnetic_order": "antiferromagnetic"}, "notes_on_the_results": {"notes": ["Those differ slightly, which adds to the error of any difference between the runs, and can by itself fail a check.", "Its energy isn't settled. Of the 45 atoms over 5.2 Å away, it moves 4 by more than the 0.5 Å that is allowed. The largest such move is Bi's 0.73 Å, so the supercell may be too small for it, or the crystal unstable. The crystal itself has a lower form, into which the defect lets it relax. With the atom put back, the supercell of 88 atoms relaxes to 8 meV per atom under the crystal, or 0.66 eV in all. There Bi has moved furthest, by 0.78 Å, and to within 0.1 Å the space group is P1. In a supercell of 88 atoms that repeats every 10.8 Å, the calculation gave 6.47 eV for the vacancy, against hcp Ru (space group P6_3/mmc). The vacancy is set against the supercell relaxed without it, which lies 0.66 eV under the undistorted crystal. A lone vacancy's energy in this crystal may be very different, so nothing here counts as a value. A learned potential (PET-OMat) gave DFT its first guess. Nine further starting structures for DFT had a new bond or two between the vacancy's anions, or one anion moved into the empty site. One of the second kind gave the lowest form. Its lead over the other forms may include the crystal's own gain.", "The remaining notes are on the crystal's structure and ground state.", "The ground state's band edges weren't searched for again with spin–orbit coupling, so its gap with that may be too wide.", "Without a U, the gap in r²SCAN of a compound with moments on an open d shell can be several times too narrow."]}, "run_times": {"this_property": ["The learned potential PET-OMat, relaxations of a supercell with a vacancy (87 atoms, 1 defect position): 92 s on 16 vCPUs (AMD EPYC).", "r²SCAN relaxation in a fixed cell, 14 runs (16 k-points, spin-polarised): from 3.5 min (88 atoms, 7 steps) to 18 min (87 atoms, 20 steps) on 16 vCPUs (AMD EPYC), summing to 1.7 h.", "r²SCAN single point, 13 runs (spin-polarised): from 14 s (44 atoms, 32 k-points) to 4.1 min (87 atoms, 32 k-points) on 16 vCPUs (AMD EPYC), summing to 26 min.", "r²SCAN single point (87 atoms, 16 k-points, spin-polarised): 6.6 min on 16 vCPUs (AMD EPYC).", "Together these used 37 vCPU-hours.", "Its runs, timed or not, include those on the perfect crystal, but not any shared ones behind its element's energy."]}}